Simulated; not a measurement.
{"material": "amorphous SiO₂/largely crystalline HfO₂ with an oxide layer of Al, at 3.6×10¹⁴ cations/cm²", "family": "thinner and thicker dipole layers between amorphous silica and largely crystalline hafnia", "design": {"dopant": "Al", "codopant": null, "share": 50, "cations": 4}, "added_cations_1e14_per_cm2": {"Al": 3.63}, "method": "Learned potentials made this structure. NEP89 quenched the two films, and PET-MAD relaxed them, and then, with every mass set to 25 u, melted the middle of the stack at 5000 K, held it at 3200 K for 4.5 ps, cooled it to 1400 K in 9 ps and then to 100 K, and relaxed it. r²SCAN at 500 eV (PAW, Γ point, dipole correction) then relaxed it for up to 12 steps, towards 0.12 eV/Å. Atoms tagged 0 stayed where the potentials put them, and those tagged 2 moved as one body. The undoped stacks' and crystalline oxides' values were calculated beforehand in the DFT code, with the same PAW files. A threshold shift is the vacuum step of a blank, which is the same stack with a layer of HfO₂, less this stack's. The blank's layer has as many cations as this one. What HSE06 adds to the blank is taken from a blank with eight. No cell was tested for whether bonds still join the silica to the hafnia.", "check_against_measurements": "At this dose the method failed its check. With La, Al and Y, mean shifts from the blank were 0.165 V off, where predicting no shift gives 0.166, though the three came out in the measured order. From the stack with no layer, which wasn't the check's zero, they were 0.05 V off. The measured values were interpolated or scaled from other doses, and the other elements and quantities are unchecked at this one. Measured with Al alone, in other stacks: +40 mV for each 10¹⁴/cm² (Suarez-Segovia et al., IEEE Electron Device Letters), and +0.12 V for 0.56 nm of its oxide (Zheng et al., IEEE Transactions on Electron Devices, 2022).", "limits": "There is no silicon channel, gate metal or fixed charge, and the layer was put at the interface by hand. The potentials have no explicit long-range electrostatics. PET-MAD's energies favour large dipoles more than r²SCAN's do, so it probably exaggerates differences between layers. The slab's free faces can set its gap. The melt's height is fixed by an assumed volume for each oxide, which the added thickness mostly repeats.", "note": "This is one small glass. Its step scatters from glass to glass by 0.6 to 1.2 V, depending on the layer, so only the mean of many is a prediction. A state's shares are as the DFT code divides it among the atoms, and another division would give other shares.", "zero_of_the_shifts": "The blank only adds HfO₂ to HfO₂, which should shift nothing, yet its vacuum step lies 0.21 ± 0.05 V from that of the stack with no layer, for an unknown cause. So the zero of these shifts is unsure by about that much, and those from the blank were mostly more negative than the measured ones.", "threshold_shift_of_all_cells_V": {"mean": 0.254, "standard_error": 0.081, "cells": 128, "mean_from_the_stack_with_no_layer": 0.468}, "r2SCAN": {"vacuum_step_hafnia_less_silica_eV": -2.584, "slab_gap_eV": 3.562, "highest_filled_state_shares": {"Si": 0.03, "O": 0.96, "Hf": 0.0, "Al": 0.01}, "lowest_empty_state_shares": {"Si": 0.0, "O": 0.43, "Hf": 0.57, "Al": 0.0}, "threshold_shift_V": 1.403, "largest_force_left_eV_per_angstrom": 0.102, "dopants": {"Al": {"effective_coordination_number": 4.14, "oxygen_bond_angstrom": 1.783, "share_of_its_oxygens_on_Si": 0.6, "share_of_its_oxygens_on_Hf": 0.53}}, "Si_O_Si_bridges": 40, "oxygens_on_one_Si": 17, "O_O_bonds": 0}, "structure_from_the_learned_potentials": {"cell_angstrom": [10.5, 10.5, 28.0], "elements": "Si Si O O O Si O Si Si O O Si O O Si O O O O O O Si O O Si Si Si Si O O O Si O O O O Si O Si O O O O O Si O O O Si O O Si O Si O O Si O O O Si O Si O O O O O Si O Si O O O O Hf O Hf O Hf O O Hf O Hf Hf O O Hf O O O Hf O Hf O Hf O O O Hf O Hf O Hf Hf O Hf O O O O O O O O O O O O Hf O O O O Hf Hf O O Hf O O O Hf Hf Hf O Hf O O Hf O O O Al O Al O Al O Al O O O", "tags": "0110110001000111101101101011110110011101111111001001001110100000110001002121111122221222211212122111112211122121112121212212121212222122211122111111111111", "positions_angstrom": [[5.265, 9.789, 6.508], [7.737, 5.653, 9.599], [3.162, 6.367, 12.218], [4.364, 3.748, 6.913], [8.946, 5.363, 10.697], [2.898, 4.906, 11.531], [2.082, 4.79, 7.564], [4.171, 7.804, 8.522], [0.012, 1.104, 7.235], [2.55, 9.189, 12.26], [4.382, 6.175, 8.241], [0.307, 8.926, 6.244], [2.952, 1.602, 7.718], [2.521, 3.812, 12.67], [8.075, 9.342, 13.597], [9.127, 6.862, 18.26], [6.635, 4.843, 14.245], [5.263, 8.869, 7.886], [10.188, 3.314, 11.593], [9.384, 9.262, 14.642], [6.665, 4.502, 9.034], [5.156, 8.95, 11.182], [1.824, 2.935, 9.425], [0.81, 10.486, 6.347], [3.314, 2.759, 13.601], [8.231, 9.89, 6.481], [3.298, 7.83, 12.893], [7.793, 8.007, 11.046], [4.799, 3.396, 13.586], [3.037, 1.278, 12.962], [0.596, 0.721, 8.733], [6.769, 6.009, 15.279], [10.341, 4.749, 14.016], [3.448, 6.298, 5.872], [4.139, 8.991, 5.582], [8.118, 8.039, 12.633], [3.123, 0.166, 11.803], [6.438, 2.648, 11.109], [2.056, 1.378, 9.051], [4.882, 8.188, 12.604], [9.111, 8.25, 10.113], [6.785, 9.484, 14.67], [6.929, 6.71, 10.56], [7.875, 2.992, 13.228], [10.406, 4.58, 10.651], [4.254, 4.318, 10.64], [1.498, 8.148, 5.453], [10.365, 4.466, 9.04], [10.293, 4.921, 15.573], [6.758, 9.815, 5.822], [2.825, 8.132, 7.663], [5.637, 3.511, 10.005], [8.307, 6.558, 8.333], [2.994, 7.885, 6.056], [4.231, 8.149, 10.085], [2.512, 0.604, 10.372], [6.366, 3.219, 14.047], [8.932, 0.849, 6.872], [0.972, 4.377, 16.66], [9.318, 9.075, 5.554], [3.603, 5.219, 7.133], [0.397, 2.699, 7.125], [4.455, 2.186, 7.52], [5.073, 0.924, 6.683], [4.689, 10.478, 11.414], [1.426, 5.21, 10.847], [5.297, 2.321, 8.919], [10.45, 8.149, 7.662], [1.056, 3.74, 8.234], [6.693, 9.174, 10.779], [9.045, 8.014, 8.492], [8.076, 9.159, 7.914], [2.181, 5.742, 22.488], [3.735, 9.244, 16.843], [9.176, 5.741, 22.484], [2.031, 8.544, 16.1], [0.195, 9.138, 17.101], [3.775, 5.98, 18.42], [1.558, 10.336, 15.462], [7.408, 0.314, 18.205], [9.17, 2.932, 22.544], [2.175, 0.491, 22.494], [0.428, 1.783, 22.122], [0.432, 0.529, 20.538], [10.206, 0.572, 15.397], [9.183, 9.62, 21.024], [9.181, 0.492, 22.495], [0.427, 3.256, 20.735], [3.929, 7.031, 22.12], [0.043, 6.495, 16.151], [5.68, 9.99, 18.976], [5.678, 8.181, 22.547], [9.124, 7.999, 16.429], [5.674, 0.491, 22.48], [3.916, 0.319, 18.29], [7.436, 0.524, 20.537], [2.179, 4.369, 21.016], [9.523, 4.269, 18.841], [2.184, 4.568, 18.882], [7.521, 2.388, 18.111], [7.105, 6.511, 18.552], [4.472, 2.264, 17.902], [9.174, 4.366, 21.018], [7.414, 5.778, 20.538], [0.443, 5.734, 18.279], [5.906, 3.524, 17.382], [4.094, 4.644, 16.956], [5.672, 4.371, 21.02], [2.181, 2.933, 22.544], [2.817, 2.702, 15.164], [2.179, 8.183, 22.546], [2.772, 7.792, 14.443], [2.245, 9.699, 18.94], [10.249, 1.934, 14.134], [7.433, 8.502, 20.735], [2.16, 1.508, 18.058], [5.674, 5.739, 22.498], [9.135, 10.076, 18.927], [3.916, 0.522, 20.532], [10.234, 1.69, 17.27], [5.679, 9.613, 21.017], [5.671, 2.931, 22.544], [2.141, 6.987, 17.79], [3.93, 8.498, 20.727], [8.217, 0.541, 16.243], [3.924, 1.782, 22.114], [2.619, 3.19, 17.034], [3.926, 3.246, 20.719], [5.275, 7.325, 18.131], [7.428, 7.031, 22.122], [0.432, 8.502, 20.725], [0.433, 5.779, 20.533], [7.421, 3.251, 20.725], [0.558, 0.217, 18.45], [0.431, 7.035, 22.116], [2.18, 9.619, 21.018], [3.933, 5.775, 20.536], [5.625, 8.652, 16.358], [5.753, 4.832, 18.983], [8.111, 6.876, 15.166], [7.424, 1.785, 22.116], [9.184, 8.181, 22.547], [9.042, 4.101, 16.182], [7.376, 8.498, 17.412], [9.662, 3.31, 13.234], [6.162, 1.426, 13.718], [9.129, 3.071, 17.585], [6.86, 5.4, 16.857], [6.686, 0.801, 15.287], [5.73, 0.268, 16.696], [7.185, 1.565, 12.273], [8.177, 0.158, 12.665], [6.477, 2.711, 15.648], [5.498, 7.008, 15.318]]}, "structure_after_r2SCAN": {"cell_angstrom": [10.5, 10.5, 28.0], "elements": "Si Si O O O Si O Si Si O O Si O O Si O O O O O O Si O O Si Si Si Si O O O Si O O O O Si O Si O O O O O Si O O O Si O O Si O Si O O Si O O O Si O Si O O O O O Si O Si O O O O Hf O Hf O Hf O O Hf O Hf Hf O O Hf O O O Hf O Hf O Hf O O O Hf O Hf O Hf Hf O Hf O O O O O O O O O O O O Hf O O O O Hf Hf O O Hf O O O Hf Hf Hf O Hf O O Hf O O O Al O Al O Al O Al O O O", "tags": "0110110001000111101101101011110110011101111111001001001110100000110001002121111122221222211212122111112211122121112121212212121212222122211122111111111111", "positions_angstrom": [[5.265, 9.789, 6.508], [7.748, 5.652, 9.602], [3.231, 6.449, 12.152], [4.364, 3.748, 6.913], [8.972, 5.374, 10.703], [2.949, 4.98, 11.485], [2.082, 4.79, 7.564], [4.171, 7.804, 8.522], [0.012, 1.104, 7.235], [2.67, 9.276, 12.281], [4.382, 6.175, 8.241], [0.307, 8.926, 6.244], [2.952, 1.602, 7.718], [2.629, 3.914, 12.667], [8.264, 9.471, 13.508], [9.446, 7.002, 18.16], [6.831, 4.986, 14.163], [5.263, 8.869, 7.886], [10.292, 3.333, 11.539], [9.598, 9.404, 14.534], [6.665, 4.502, 9.034], [5.234, 8.993, 11.119], [1.823, 2.937, 9.426], [0.81, 10.486, 6.347], [3.509, 2.873, 13.525], [8.231, 9.89, 6.481], [3.423, 7.895, 12.845], [7.846, 8.023, 11.03], [4.981, 3.544, 13.478], [3.231, 1.396, 12.893], [0.596, 0.721, 8.733], [7.018, 6.158, 15.181], [10.549, 4.841, 13.919], [3.448, 6.298, 5.872], [4.139, 8.991, 5.582], [8.226, 8.134, 12.603], [3.235, 0.239, 11.769], [6.494, 2.703, 11.078], [2.056, 1.378, 9.051], [5.002, 8.246, 12.559], [9.163, 8.242, 10.104], [7.009, 9.641, 14.609], [6.968, 6.717, 10.589], [8.035, 3.108, 13.143], [10.45, 4.626, 10.629], [4.275, 4.35, 10.599], [1.498, 8.148, 5.453], [10.365, 4.466, 9.04], [10.566, 5.01, 15.478], [6.758, 9.815, 5.822], [2.825, 8.132, 7.663], [5.646, 3.528, 9.979], [8.307, 6.558, 8.333], [2.994, 7.885, 6.056], [4.263, 8.174, 10.08], [2.542, 0.624, 10.371], [6.541, 3.361, 13.954], [8.932, 0.849, 6.872], [1.264, 4.485, 16.563], [9.318, 9.075, 5.554], [3.603, 5.219, 7.133], [0.397, 2.699, 7.125], [4.455, 2.186, 7.52], [5.073, 0.924, 6.683], [4.782, 10.525, 11.336], [1.466, 5.273, 10.82], [5.297, 2.321, 8.919], [10.45, 8.149, 7.662], [1.056, 3.74, 8.234], [6.771, 9.197, 10.723], [9.045, 8.014, 8.492], [8.076, 9.159, 7.914], [2.535, 5.935, 22.396], [4.037, 9.414, 16.745], [9.53, 5.935, 22.393], [2.33, 8.702, 16.042], [0.481, 9.25, 17.015], [4.109, 6.137, 18.317], [1.824, 10.476, 15.381], [7.744, 0.456, 18.103], [9.524, 3.125, 22.452], [2.529, 0.684, 22.402], [0.782, 1.976, 22.03], [0.786, 0.723, 20.446], [10.462, 0.692, 15.316], [9.537, 9.814, 20.933], [9.535, 0.686, 22.404], [0.781, 3.449, 20.644], [4.283, 7.225, 22.028], [0.304, 6.582, 16.053], [6.022, 10.149, 18.891], [6.032, 8.374, 22.455], [9.421, 8.112, 16.286], [6.028, 0.684, 22.389], [4.258, 0.496, 18.186], [7.79, 0.717, 20.446], [2.533, 4.562, 20.925], [9.862, 4.407, 18.755], [2.523, 4.73, 18.788], [7.83, 2.538, 18.032], [7.441, 6.678, 18.453], [4.784, 2.448, 17.843], [9.528, 4.56, 20.926], [7.768, 5.971, 20.446], [0.762, 5.883, 18.162], [6.233, 3.682, 17.308], [4.422, 4.806, 16.867], [6.026, 4.564, 20.929], [2.535, 3.127, 22.453], [3.095, 2.807, 15.112], [2.533, 8.377, 22.454], [2.966, 7.839, 14.415], [2.587, 9.857, 18.85], [10.435, 2.054, 14.074], [7.787, 8.695, 20.643], [2.482, 1.638, 17.932], [6.028, 5.932, 22.407], [9.47, 10.24, 18.851], [4.27, 0.715, 20.441], [10.52, 1.808, 17.202], [6.033, 9.806, 20.925], [6.025, 3.125, 22.453], [2.454, 7.12, 17.688], [4.284, 8.691, 20.636], [8.473, 0.714, 16.135], [4.278, 1.975, 22.022], [2.943, 3.347, 16.959], [4.28, 3.439, 20.628], [5.599, 7.494, 18.058], [7.782, 7.224, 22.03], [0.786, 8.695, 20.633], [0.787, 5.972, 20.441], [7.775, 3.445, 20.634], [0.89, 0.345, 18.348], [0.785, 7.228, 22.024], [2.534, 9.813, 20.927], [4.287, 5.968, 20.444], [5.916, 8.804, 16.297], [6.09, 5.008, 18.898], [8.368, 7.01, 15.055], [7.778, 1.978, 22.024], [9.538, 8.375, 22.456], [9.319, 4.203, 16.106], [7.712, 8.652, 17.319], [9.817, 3.406, 13.177], [6.323, 1.551, 13.657], [9.442, 3.2, 17.516], [7.159, 5.563, 16.763], [6.917, 0.961, 15.207], [6.012, 0.433, 16.644], [7.328, 1.671, 12.202], [8.339, 0.275, 12.564], [6.697, 2.863, 15.557], [5.759, 7.168, 15.262]]}, "run_times": ["melt and quench of 2 cells with the learned potential PET-MAD, 64 runs (154 atoms): 1,910 to 7,190 s each on 4 vCPUs (AMD EPYC, Intel Xeon).", "r²SCAN relaxation, 128 runs (154 atoms): 103 to 840 s each on 16 vCPUs (AMD EPYC, Intel Xeon).", "HSE06 single point, 4 runs (154 atoms): 361 to 595 s each on 16 vCPUs (AMD EPYC)."]}